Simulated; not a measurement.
{"material": "amorphous Zn₄₁Sn₃₂Ga₂₇ oxide", "nominal_atomic_percent": {"Ga": 11.0, "O": 59.27, "Sn": 13.03, "Zn": 16.7}, "how_its_cells_were_made": "The learned potential PET-MAD-S 1.6 cooled 6 melts of about 100 atoms (starting temperature 3200 to 3700 K) at 70 to 80 K/ps, with its pressure corrected to DFT's, to 45% of their starting temperature, and then to 300 K in a few ps. VASP, in r²SCAN+rVV10 without spin, then relaxed each glass's atoms and volume at 0 K. Springs kept the hot anions from pairing. So fast a quench leaves more disorder than a real glass has, and the composition may really crystallise or unmix.", "cell": "Number 4 of 6. One cell's values scatter about the glass's.", "atoms_in_the_cell": {"Ga": 10, "O": 57, "Sn": 13, "Zn": 16}, "structure": {"method": "A learned potential's quench, last relaxed in r²SCAN+rVV10 by our DFT code.", "cubic_cell_side_angstrom": 10.621, "positions_angstrom": {"Ga": [[0.05, 6.5, 4.9], [3.25, 8.88, 10.1], [10.34, 4.98, 2.14], [3.43, 8.01, 7.38], [5.0, 3.66, 10.49], [0.22, 0.5, 5.84], [8.58, 10.24, 8.23], [6.12, 8.09, 3.86], [2.68, 2.71, 9.55], [8.03, 6.88, 6.7]], "O": [[0.9, 1.93, 6.67], [1.0, 9.49, 6.27], [4.21, 1.7, 2.44], [0.12, 0.37, 3.99], [1.57, 1.34, 9.32], [7.22, 3.34, 9.84], [7.19, 0.41, 9.17], [0.07, 7.01, 9.31], [8.27, 2.7, 1.87], [0.79, 4.86, 5.87], [2.17, 2.91, 4.32], [5.84, 3.88, 1.45], [9.01, 5.54, 0.96], [3.08, 3.59, 0.53], [9.13, 0.5, 6.7], [9.8, 8.29, 1.32], [5.16, 6.95, 2.78], [2.56, 8.62, 2.66], [9.61, 5.54, 3.74], [7.14, 7.95, 0.01], [9.66, 0.34, 1.56], [5.21, 9.71, 3.55], [10.62, 8.27, 4.1], [6.48, 4.04, 3.98], [2.36, 6.55, 7.65], [7.64, 6.1, 8.59], [7.69, 5.09, 6.26], [1.88, 1.0, 1.57], [6.61, 0.71, 1.23], [4.39, 9.73, 0.6], [1.16, 6.03, 1.79], [9.74, 1.8, 9.95], [4.93, 5.23, 9.57], [1.97, 6.77, 4.68], [6.68, 7.65, 5.61], [9.93, 6.85, 6.61], [7.77, 8.23, 3.03], [2.83, 0.09, 4.29], [5.85, 1.64, 4.63], [4.03, 1.09, 6.82], [4.95, 8.03, 8.46], [8.08, 8.51, 7.82], [1.82, 4.22, 8.8], [3.87, 4.06, 6.19], [2.61, 9.25, 8.46], [9.77, 4.11, 8.2], [0.38, 3.24, 2.25], [4.49, 2.34, 9.32], [1.54, 9.34, 0.25], [3.8, 8.69, 5.73], [10.06, 9.82, 9.24], [3.34, 4.85, 3.02], [8.96, 2.62, 4.78], [6.36, 10.48, 6.45], [8.19, 0.3, 3.77], [2.87, 7.11, 0.08], [6.88, 2.6, 7.02]], "Sn": [[1.98, 8.83, 4.6], [2.57, 4.82, 4.92], [3.51, 10.43, 2.3], [0.48, 0.42, 0.09], [2.53, 2.86, 2.34], [0.83, 7.5, 0.54], [9.68, 1.84, 3.06], [9.4, 9.44, 3.03], [7.79, 4.15, 8.04], [7.64, 1.21, 5.5], [0.55, 5.53, 7.77], [7.94, 1.59, 0.1], [4.65, 0.03, 5.27]], "Zn": [[8.77, 7.57, 9.46], [0.12, 2.41, 8.33], [5.56, 3.47, 5.57], [5.58, 1.36, 8.04], [8.14, 7.16, 1.53], [3.21, 6.76, 2.24], [6.14, 2.13, 2.68], [6.33, 9.63, 0.45], [3.11, 5.67, 9.3], [6.2, 8.73, 7.2], [2.7, 2.26, 6.16], [5.36, 5.09, 2.94], [0.74, 8.96, 8.11], [7.61, 4.36, 0.98], [6.01, 6.77, 9.55], [8.26, 4.44, 4.55]]}}, "density": {"method": "The volume that VASP's r²SCAN+rVV10 gave after the learned potential's quench.", "known_error": "It was 4% from the measured density (root mean square) in 45 oxide glasses and dense films.", "g_per_cm3": 5.82}, "thermal_conductivity": {"method": "Calculated by the harmonic theory of Allen and Feldman, in r²SCAN+rVV10 without spin, by our plane-wave PAW DFT code. That relaxed the cell's atoms again at its volume, to 0.003 eV/Å, and found its force constants by perturbation theory, at 500 eV and Γ. They were interpolated to 4×4×4 wavevectors, with the long-ranged forces of the Born charges. A mode's diffusivity sums its couplings to the others by the heat flux, and we gave that sum's delta function a Gaussian's standard deviation of 1.1 meV, which is four spacings of the lower half of the modes. The modes have Bose–Einstein statistics, and the structure is frozen at every temperature. Anharmonicity, the long free paths of sound waves, any electrons' heat and a film's interfaces are left out.", "known_error": "It usually reads low, and it failed its check on films. For about 55 bulk oxide glasses at room temperature, it gave a median 0.8 of the measured value, and 0.65 to 1.1 for eight in ten. About a quarter of those were measured as diffusivities, which we multiplied by our own heat capacities. For 19 oxide and nitride films the median was 0.8 too, but that range was 0.5 to 1.6, and it predicted the changes between one laboratory's films no better than assuming none. In–Zn and In–Ga–Zn oxides read 0.45 to 0.75, and no oxide of Hf or Zr could be checked. Other temperatures are nearly unchecked, and the cold values can be much lower still, as Si₃N₄'s was at 100 K.", "at_300_k_w_per_m_k": 0.762, "along_x_y_and_z_at_300_k_w_per_m_k": [0.777, 0.759, 0.751], "by_temperature_w_per_m_k": {"100 K": 0.437, "150 K": 0.568, "200 K": 0.657, "250 K": 0.719, "300 K": 0.762, "400 K": 0.816, "500 K": 0.846, "600 K": 0.864}}, "dielectric_response": {"method": "Perturbation theory in r²SCAN+rVV10 by our DFT code, on a shifted 2×2×2 mesh, with the ions' part from the harmonic modes at Γ. One soft mode can dominate that part in a cell.", "known_error": "These weren't themselves checked against measurements. In 356 oxide cells both constants were a median 2% above those of a method in VASP, whose static constant erred by about 25% against measured oxides. That one was 1.6 to 1.8 times too high for five of nine films with much La or Zr, and only 0.4 to 0.6 of the four highest measured constants, those of Nb₂O₅, SrTa₂O₆, LaLuO₃ and a bismuth borate.", "electronic_dielectric_constant": 4.01, "static_dielectric_constant": 13.5, "mean_born_charges_e": {"Ga": 2.91, "O": -2.02, "Sn": 3.98, "Zn": 2.15}}, "run_times": ["r²SCAN+rVV10 relaxation, perturbation theory with a field and Allen–Feldman sums in our DFT code (96 atoms): 663 s on 16 vCPUs (AMD EPYC)."]}